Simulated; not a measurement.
{"formula": "TiAl", "space_group": "P4/mmm", "property": "the elastic constants, and the bulk, shear and Young's moduli", "method": {"name": "small strains, starting from the crystal as relaxed in RPBE", "program": "our DFT code", "run_in": "RPBE", "as_run": ["Our DFT code strained the relaxed crystal, in RPBE."], "in_general": "The cell is strained slightly along each independent direction, its atoms are relaxed, and the elastic constants are read from the stresses, in the ground state's own method and magnetic order. The moduli are Hill's means for a dense polycrystal at 0 K. They say how a perfect crystal gives at first, and nothing of when it yields or breaks. Our DFT code, VASP or ABINIT gives the forces and stresses, and our own scripts fit the constants to them. Outside our DFT code they also relax the atoms, and they correct VASP's stress for its cutoff."}, "notes": ["Our DFT code strained the relaxed crystal, in RPBE."], "values": {"bulk_modulus_in_GPa": 108, "shear_modulus_in_GPa": 68, "Young's_modulus_in_GPa": 169}, "structure": {"cell": {"a": 2.846, "c": 4.104}, "sites": [["Ti", "1a", 0, 0, 0], ["Al", "1d", 0.5, 0.5, 0.5]], "relaxed_in": "RPBE", "starting_structure": "a calculated one from the Materials Project"}, "notes_on_the_results": {"notes": ["Elastic constants in GPa (atoms relaxed under strains of about 2%, x along a and y in the plane of a and b): C₁₁ = 193, C₁₂ = 55.3, C₁₃ = 79.0, C₃₃ = 164, C₄₄ = 107, C₆₆ = 41.7.", "A polycrystal, by Hill's mean: bulk modulus 108 GPa, shear modulus 68.0 GPa, Young's modulus 169 GPa, Poisson's ratio 0.24."]}, "run_times": {"this_calculation": ["Our DFT code, RPBE relaxation in a fixed cell for the elastic constants, 4 runs (2 atoms, 16,820 k-points, 1 step): 4 to 6 s each on 16 vCPUs (AMD EPYC), summing to 22 s."]}}